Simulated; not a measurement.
{"molecule": "IrO2F", "what": "How fluorodioxoiridium ionises, takes up an electron and breaks into ions, in the gas", "formula": "FIrO2", "about": "Each species is calculated as one molecule in vacuum, in its lowest form found. Molecules are chosen to fill series, and some have never been made.", "series": ["The ions of MO2F, in the gas", "The ions of IrO2X, in the gas", "The ions of IrOₙF, in the gas", "The ions of IrO2Fₙ, in the gas", "Ions by the loss of O from MO2F, in the gas", "Ions by the loss of O from IrO2X, in the gas", "Ions by the loss of O from IrO2Fₙ, in the gas", "Ions by the loss of F from MO2F, in the gas", "Ions by the loss of X from IrO2X, in the gas", "Ions by the loss of F from IrOₙF, in the gas"], "method": {"program": "PySCF 2.15.1, with density fitting. Our own code converges most of its orbitals, by direct minimisation, moves the atoms, and does some of its sums in a faster order.", "structures": "Relaxed in ωB97X-D3(BJ) and def2-TZVP (def2-SVP on C and H past 12 atoms), with core potentials beyond Kr, and with diffuse s and p functions for an anion. Differences of its forces gave the harmonic vibrations. Hirshfeld's charges and spins rest on spherical, spin-restricted Hartree–Fock atoms in their ground configurations, with fractional fillings.", "search": "A neutral's shapes, conformers and spins were searched with the learned potential OrbMol-v2, and then with DFT. Each ion was relaxed in its likely spins, first in def2-SVP, from the neutral's structure, from forms that the potential proposed and, with up to 8 atoms, from stretched and bent ones. It's the lowest form that any start reached, even if its bonds changed. Other isomers weren't searched for, and may lie lower.", "energies": "Differences of single points on those structures, with all electrons and scalar relativity (X2C), in x2c-TZVPPall with diffuse s, p and d functions (on H, x2c-TZVPall with a diffuse s). Each electronic state is the lowest found in ωB97X-D3(BJ), and the other methods start from it. Open shells are unrestricted, and so is a singlet where that was found to lower it. The main method is ωB97M-V, whose VV10 term is added after convergence, and B2GP-PLYP is a double hybrid. Each species has the spin that is lowest in ωB97M-V, unless all three other functionals put another lower. PBE0, and r²SCAN more so, tend to spread a hole or an extra electron too widely, which makes such ions too stable. An anion counts only if it holds its electron, in ωB97M-V and at its own structure, since the energy of one that doesn't depends on the basis.", "CCSD(T)": "On BHandHLYP's determinant of the same state, in x2c-QZVPPall with diffuse s to f functions (on H, x2c-TZVPPall with diffuse s and p). The empty orbitals are cut to the natural ones with fillings over about 10⁻⁴, and MP2 adds the rest. The valence is correlated, with the outer core of groups 1 to 12 and the filled d shell of groups 13 and 14. It isn't extrapolated to a complete basis.", "shared_terms": "Every method's value includes the same spin–orbit shift, from two-component X2C with Boettger's screening, in a split-valence basis, with 30% exact and 70% non-collinear Slater exchange, whose spin part is scaled where a transition metal's spin would otherwise change. In tests that scaling itself lowered a state by up to 0.14 eV (2% of an ionisation energy), and which states had it isn't recorded. The shift can also miss much of a degenerate level's lowering, which matters most in small radicals of heavy metals. Adiabatic values and thresholds are for 0 K, with the same unscaled zero-point energies. Vertical ones have none. An affinity is positive where the anion lies below the neutral."}, "checks_against_measurements": ["On 24 measured vertical ionisation energies of transition metals' compounds (d⁰ and d¹⁰ halides and oxides, metallocenes and two carbonyls), ωB97M-V is off by a mean of 0.22 eV (2.3%), which passes the limit of 5% that was set beforehand, as do its trends. It had no case like this one, so this counts as unchecked.", "On 23 measured adiabatic ionisation energies of transition metals' compounds (small oxides, carbonyls, Cp compounds and three monofluorides), ωB97M-V is off by a mean of 0.22 eV (2.9%), which passes the limit of 5% that was set beforehand, as do its trends. It had no case like this one, so this counts as unchecked.", "On 36 measured adiabatic electron affinities of transition metals' compounds (mostly oxides and carbonyls, with only two halides), ωB97M-V is off by a mean of 0.20 eV (9.8%), which passes the limit of 12% that was set beforehand, as do its trends. It had no case like this one, so this counts as unchecked.", "On 14 measured vertical detachment energies (two thirds of them of metal halides' closed-shell anions), ωB97M-V is off by a mean of 0.13 eV (2.7%), but that is too few to judge. It gave no value for 1 more. Its mean signed error is -2.0%, and its largest is 0.22 eV. Its differences between related molecules are 17% off, and 5 of the 5 that are clearly not zero have the right sign. The other methods' mean errors are PBE0-D3(BJ) 11.1% on 14, r²SCAN-D4 15.0% on 14, B2GP-PLYP-D3(BJ) 5.4% on 14, CCSD(T) 1.2% on 14.", "On 16 measured thresholds of dissociative ionisation (of halomethanes, three hydrides and three carbonyls), ωB97M-V is off by a mean of 0.25 eV (2.1%), which passes the limit of 3% that was set beforehand, as do its trends. It had no case like this one, so this counts as unchecked.", "Vertical affinities and the other thresholds have no check of their own."], "check_of_the_search": "120 of these molecules, of up to 25 atoms, were drawn at random and calculated again from other starts, with twice the search. Of 63 main-group ones, 59 kept their ionisation energies and adiabatic affinity within 0.05 eV (about 0.5% of an ionisation energy), and in 1 a value changed by over 0.2 eV or only one search found the ion. Of 57 with a transition metal, 54 kept their ionisation energies and adiabatic affinity within 0.05 eV (about 0.5% of an ionisation energy), and in none a value changed by over 0.2 eV or only one search found the ion.", "check_in_a_second_code": "Psi4 1.11 repeated ωB97M-V's single points for 56 small molecules drawn at random, from its own first guess and with no search for the electronic state. Of 99 adiabatic ionisation energies and affinities, 88 agree within 0.02 eV (about 0.2% of an ionisation energy, or 1% of an affinity), and 9 differ by over 0.1 eV. In 8 of those Psi4's total energies are the higher, as they would be if it stopped in a higher state. The median difference is 0.3 meV. ", "doubts": ["Some of these results are doubtful; see the notes after them."], "ionisation": {"vertical_ionisation_energy": {"eV": {"ωB97M-V": 11.14, "PBE0-D3(BJ)": 11.01, "r²SCAN-D4": 10.69, "B2GP-PLYP-D3(BJ)": 12.23, "CCSD(T)": 11.02}, "agreement": "They agree on its sign, and span 1.54 eV (14% of ωB97M-V's).", "of_which_eV": {"spin–orbit": -0.11}}, "adiabatic_ionisation_energy": {"eV": {"ωB97M-V": 10.9, "PBE0-D3(BJ)": 10.78, "r²SCAN-D4": 10.53, "B2GP-PLYP-D3(BJ)": 11.37, "CCSD(T)": 11.0}, "agreement": "They agree on its sign, and span 0.84 eV (8% of ωB97M-V's).", "of_which_eV": {"zero-point": 0.0, "spin–orbit": -0.08}}, "the_ion's_relaxation_from_the_neutral's_structure_in_ωB97M-V_eV": -0.27, "the_orbital_that_is_emptied_in_ωB97M-V": {"percent_on": {"Ir 5d": 55, "O 2p": 30, "F 2p": 14}, "rms_radius_Å": 1.4, "without_that_electron_it_is_a": "doublet"}}, "attachment": {"vertical_electron_affinity": {"eV": {"ωB97M-V": 2.46, "PBE0-D3(BJ)": 2.36, "r²SCAN-D4": 2.12, "B2GP-PLYP-D3(BJ)": 1.89, "CCSD(T)": 2.02}, "agreement": "They agree on its sign, and span 0.57 eV (23% of ωB97M-V's).", "of_which_eV": {"spin–orbit": 0.01}}, "adiabatic_electron_affinity": {"eV": {"ωB97M-V": 2.77, "PBE0-D3(BJ)": 2.67, "r²SCAN-D4": 2.53, "B2GP-PLYP-D3(BJ)": 2.35, "CCSD(T)": 2.48}, "agreement": "They agree on its sign, and span 0.42 eV (15% of ωB97M-V's).", "of_which_eV": {"zero-point": 0.01, "spin–orbit": 0.01}}, "anion's_vertical_detachment_energy": {"eV": {"ωB97M-V": 3.09, "PBE0-D3(BJ)": 2.94, "r²SCAN-D4": 2.72, "B2GP-PLYP-D3(BJ)": 3.33, "CCSD(T)": 2.96}, "agreement": "They agree on its sign, and span 0.61 eV (20% of ωB97M-V's).", "of_which_eV": {"spin–orbit": 0.02}}, "the_ion's_relaxation_from_the_neutral's_structure_in_ωB97M-V_eV": -0.3, "the_extra_electron's_orbital_in_the_relaxed_anion_in_ωB97M-V": {"percent_on": {"O 2p": 52, "Ir 5d": 46}, "rms_radius_Å": 1.4, "note": "One of the two states is a broken-symmetry singlet, which can make this orbital too local.", "without_that_electron_it_is_a": "singlet"}}, "breaking": {"a_threshold_is": "The least energy that an electron has to bring, for two parts at rest in their lowest forms. An ion can appear later than that, since no barrier or rate of breaking is calculated, and attachment happens only at the molecule's resonances, which aren't calculated either. A negative threshold means that the step gives out energy. To break a bond into neutrals or an ion pair, an electron usually has to excite the molecule first, which can take several eV more than the energy given. Only the breaks that are listed were calculated, and another, such as one within a ligand or the loss of H2 or HX, may need less.", "breaks": [{"parts": [{"species": "IrOF", "name": "fluorooxoiridium", "spins": {"IrOF": "singlet", "IrOF⁺": "doublet", "IrOF⁻": "doublet"}, "in_ωB97M-V_eV": {"adiabatic ionisation energy": 10.57, "adiabatic electron affinity": 2.49}}, {"species": "O", "name": "oxygen atom", "spins": {"O": "triplet", "O⁺": "quartet", "O⁻": "doublet"}, "in_ωB97M-V_eV": {"adiabatic ionisation energy": 13.79, "adiabatic electron affinity": 1.47}}], "thresholds": [{"bond dissociation energy at 0 K": "IrO2F → IrOF + O", "eV": {"ωB97M-V": 4.04, "PBE0-D3(BJ)": 4.28, "r²SCAN-D4": 4.77, "B2GP-PLYP-D3(BJ)": 4.55, "CCSD(T)": 4.28}, "agreement": "They agree on its sign, and span 0.73 eV (18% of ωB97M-V's).", "of_which_eV": {"zero-point": -0.08, "spin–orbit": -0.18}}, {"dissociative ionisation": "e⁻ + IrO2F → IrOF⁺ + O + 2 e⁻", "eV": {"ωB97M-V": 14.61, "PBE0-D3(BJ)": 14.82, "r²SCAN-D4": 15.36, "B2GP-PLYP-D3(BJ)": 15.36, "CCSD(T)": 14.97}, "agreement": "They agree on its sign, and span 0.75 eV (5% of ωB97M-V's).", "of_which_eV": {"zero-point": -0.08, "spin–orbit": 0.0}, "dissociation_energy_of_IrO2F⁺_into_these_in_ωB97M-V_eV": 3.71}, {"dissociative ionisation": "e⁻ + IrO2F → IrOF + O⁺ + 2 e⁻", "eV": {"ωB97M-V": 17.83, "PBE0-D3(BJ)": 18.11, "r²SCAN-D4": 18.46, "B2GP-PLYP-D3(BJ)": 18.2, "CCSD(T)": 17.78}, "agreement": "They agree on its sign, and span 0.68 eV (4% of ωB97M-V's).", "of_which_eV": {"zero-point": -0.08, "spin–orbit": -0.18}, "dissociation_energy_of_IrO2F⁺_into_these_in_ωB97M-V_eV": 6.92}, {"dissociative attachment": "e⁻ + IrO2F → IrOF⁻ + O", "eV": {"ωB97M-V": 1.56, "PBE0-D3(BJ)": 1.79, "r²SCAN-D4": 2.35, "B2GP-PLYP-D3(BJ)": 2.23, "CCSD(T)": 1.9}, "agreement": "They agree on its sign, and span 0.79 eV (51% of ωB97M-V's).", "of_which_eV": {"zero-point": -0.1, "spin–orbit": -0.22}, "dissociation_energy_of_IrO2F⁻_into_these_in_ωB97M-V_eV": 4.33}, {"dissociative attachment": "e⁻ + IrO2F → IrOF + O⁻", "eV": {"ωB97M-V": 2.57, "PBE0-D3(BJ)": 2.91, "r²SCAN-D4": 3.28, "B2GP-PLYP-D3(BJ)": 3.18, "CCSD(T)": 2.89}, "agreement": "They agree on its sign, and span 0.71 eV (28% of ωB97M-V's).", "of_which_eV": {"zero-point": -0.08, "spin–orbit": -0.18}, "dissociation_energy_of_IrO2F⁻_into_these_in_ωB97M-V_eV": 5.35}, {"ion pair": "e⁻ + IrO2F → IrOF⁺ + O⁻ + e⁻", "eV": {"ωB97M-V": 13.14, "PBE0-D3(BJ)": 13.46, "r²SCAN-D4": 13.87, "B2GP-PLYP-D3(BJ)": 13.98, "CCSD(T)": 13.58}, "agreement": "They agree on its sign, and span 0.84 eV (6% of ωB97M-V's).", "of_which_eV": {"zero-point": -0.08, "spin–orbit": 0.0}}]}, {"parts": [{"species": "IrO2", "name": "iridium dioxide", "spins": {"IrO2": "doublet", "IrO2⁺": "singlet", "IrO2⁻": "singlet"}, "in_ωB97M-V_eV": {"adiabatic ionisation energy": 10.64, "adiabatic electron affinity": 3.5}}, {"species": "F", "name": "fluorine atom", "spins": {"F": "doublet", "F⁺": "triplet", "F⁻": "singlet"}, "in_ωB97M-V_eV": {"adiabatic ionisation energy": 17.43, "adiabatic electron affinity": 3.34}}], "thresholds": [{"bond dissociation energy at 0 K": "IrO2F → IrO2 + F", "eV": {"ωB97M-V": 3.95, "PBE0-D3(BJ)": 4.01, "r²SCAN-D4": 4.43, "B2GP-PLYP-D3(BJ)": 4.13, "CCSD(T)": 4.07}, "agreement": "They agree on its sign, and span 0.48 eV (12% of ωB97M-V's).", "of_which_eV": {"zero-point": -0.07, "spin–orbit": 0.1}}, {"dissociative ionisation": "e⁻ + IrO2F → IrO2⁺ + F + 2 e⁻", "eV": {"ωB97M-V": 14.58, "PBE0-D3(BJ)": 14.57, "r²SCAN-D4": 14.82, "B2GP-PLYP-D3(BJ)": 14.34, "CCSD(T)": 14.41}, "agreement": "They agree on its sign, and span 0.48 eV (3% of ωB97M-V's).", "of_which_eV": {"zero-point": -0.06, "spin–orbit": -0.08}, "dissociation_energy_of_IrO2F⁺_into_these_in_ωB97M-V_eV": 3.68}, {"dissociative ionisation": "e⁻ + IrO2F → IrO2 + F⁺ + 2 e⁻", "eV": {"ωB97M-V": 21.37, "PBE0-D3(BJ)": 21.44, "r²SCAN-D4": 21.95, "B2GP-PLYP-D3(BJ)": 21.5, "CCSD(T)": 21.39}, "agreement": "They agree on its sign, and span 0.58 eV (3% of ωB97M-V's).", "of_which_eV": {"zero-point": -0.07, "spin–orbit": 0.11}, "dissociation_energy_of_IrO2F⁺_into_these_in_ωB97M-V_eV": 10.47}, {"dissociative attachment": "e⁻ + IrO2F → IrO2⁻ + F", "eV": {"ωB97M-V": 0.44, "PBE0-D3(BJ)": 0.55, "r²SCAN-D4": 0.92, "B2GP-PLYP-D3(BJ)": 0.69, "CCSD(T)": 0.48}, "agreement": "They agree on its sign, and span 0.48 eV (109% of ωB97M-V's).", "of_which_eV": {"zero-point": -0.07, "spin–orbit": 0.05}, "dissociation_energy_of_IrO2F⁻_into_these_in_ωB97M-V_eV": 3.21}, {"dissociative attachment": "e⁻ + IrO2F → IrO2 + F⁻", "eV": {"ωB97M-V": 0.61, "PBE0-D3(BJ)": 0.79, "r²SCAN-D4": 1.14, "B2GP-PLYP-D3(BJ)": 0.78, "CCSD(T)": 0.73}, "agreement": "They agree on its sign, and span 0.53 eV (87% of ωB97M-V's).", "of_which_eV": {"zero-point": -0.07, "spin–orbit": 0.11}, "dissociation_energy_of_IrO2F⁻_into_these_in_ωB97M-V_eV": 3.38}, {"ion pair": "e⁻ + IrO2F → IrO2⁺ + F⁻ + e⁻", "eV": {"ωB97M-V": 11.25, "PBE0-D3(BJ)": 11.35, "r²SCAN-D4": 11.53, "B2GP-PLYP-D3(BJ)": 10.98, "CCSD(T)": 11.07}, "agreement": "They agree on its sign, and span 0.55 eV (5% of ωB97M-V's).", "of_which_eV": {"zero-point": -0.06, "spin–orbit": -0.08}}]}], "notes": ["In ωB97M-V the lowest dissociative ionisation here is e⁻ + IrO2F → IrO2⁺ + F + 2 e⁻, at 14.58 eV. It's the lowest in the other methods too.", "In ωB97M-V the lowest dissociative attachment here is e⁻ + IrO2F → IrO2⁻ + F, at 0.44 eV. It's the lowest in the other methods too."]}, "structures": [{"species": "IrO2F", "spin": "singlet", "⟨S²⟩_in_ωB97M-V": 0.05, "spins_relaxed": ["singlet", "triplet", "quintet"], "electronic_energies_of_other_low_spins_over_this_one_eV": {"triplet": {"ωB97M-V": 0.32, "PBE0-D3(BJ)": 0.22, "r²SCAN-D4": 0.2, "B2GP-PLYP-D3(BJ)": 0.79}}, "starts_relaxed": {"by the learned potential": 30, "by DFT": 15}, "in_ωB97X-D3(BJ)": {"parts": [{"part": "Ir", "count": 1, "Hirshfeld_charge_e": 0.62}, {"part": "O", "count": 1, "distances_Å": {"Ir–O": 1.667}, "Hirshfeld_charge_e": -0.2}, {"part": "O", "count": 1, "distances_Å": {"Ir–O": 1.667}, "Hirshfeld_charge_e": -0.2}, {"part": "F", "count": 1, "distances_Å": {"Ir–F": 1.872}, "Hirshfeld_charge_e": -0.21}], "angles_degrees": {"F–Ir–O": [113], "O–Ir–O": [133]}, "zero_point_energy_eV": 0.205, "harmonic_wavenumbers_cm⁻¹": "180 189 245 660 1010 1019", "atoms_Å": "Ir 0.000 0.000 0.000; O 0.644 -1.512 0.283; O -1.533 0.636 0.160; F 1.258 1.239 -0.621"}}, {"species": "IrO2F⁺", "spin": "doublet", "⟨S²⟩_in_ωB97M-V": 0.78, "spins_relaxed": ["doublet", "quartet"], "starts_relaxed": {"by the learned potential": 24, "by DFT": 15}, "in_ωB97X-D3(BJ)": {"parts": [{"part": "Ir", "count": 1, "Hirshfeld_charge_e": 1.02, "Hirshfeld_spin": 0.47}, {"part": "O", "count": 1, "distances_Å": {"Ir–O": 1.663}, "Hirshfeld_charge_e": 0.0, "Hirshfeld_spin": 0.41}, {"part": "O", "count": 1, "distances_Å": {"Ir–O": 1.637}, "Hirshfeld_charge_e": 0.02, "Hirshfeld_spin": -0.01}, {"part": "F", "count": 1, "distances_Å": {"Ir–F": 1.799}, "Hirshfeld_charge_e": -0.04, "Hirshfeld_spin": 0.13}], "angles_degrees": {"F–Ir–O": [115, 125], "O–Ir–O": [121]}, "zero_point_energy_eV": 0.209, "harmonic_wavenumbers_cm⁻¹": "124 173 291 765 887 1132", "atoms_Å": "Ir 0.000 0.000 0.000; O 0.559 -1.538 0.297; O -1.570 0.381 0.260; F 1.244 1.147 -0.611"}}, {"species": "IrO2F⁻", "spin": "doublet", "⟨S²⟩_in_ωB97M-V": 0.76, "spins_relaxed": ["doublet", "quartet"], "starts_relaxed": {"by the learned potential": 44, "by DFT": 17}, "in_ωB97X-D3(BJ)": {"parts": [{"part": "Ir", "count": 1, "Hirshfeld_charge_e": 0.2, "Hirshfeld_spin": 0.56}, {"part": "O", "count": 2, "distances_Å": {"Ir–O": 1.725}, "Hirshfeld_charge_e": -0.43, "Hirshfeld_spin": 0.22}, {"part": "F", "count": 1, "distances_Å": {"Ir–F": 1.93}, "Hirshfeld_charge_e": -0.34, "Hirshfeld_spin": -0.01}], "angles_degrees": {"F–Ir–O": [118], "O–Ir–O": [124]}, "zero_point_energy_eV": 0.194, "harmonic_wavenumbers_cm⁻¹": "176 217 272 581 895 987", "atoms_Å": "Ir 0.000 0.000 0.000; O 0.530 -1.619 0.270; O -1.612 0.556 0.259; F 1.299 1.277 -0.637"}}], "notes_on_the_results": {"doubts": ["ωB97M-V is 0.44 eV from CCSD(T) for e⁻ + IrO2F → IrOF⁺ + O⁻ + e⁻ (and over 0.35 eV for the vertical electron affinity and 1 more threshold), so the main value is unsure.", "CCSD(T) is unsure, since its triples move it by 0.85 eV for e⁻ + IrO2F → IrOF⁻ + O (and over 0.6 eV for 3 more thresholds).", "The double hybrid lies 1.10 eV outside the other functionals' range for the vertical ionisation energy. Either side may be wrong, as where one determinant describes a species badly.", "In the reference determinant of CCSD(T), IrO2F⁺ is a mixture of spins (⟨S²⟩ is 0.96, against 0.75 for a pure doublet), which makes CCSD(T) and B2GP-PLYP-D3(BJ) less sure.", "In the reference determinant of B2GP-PLYP-D3(BJ), IrOF⁺ is a mixture of spins (⟨S²⟩ is 0.90, against 0.75 for a pure doublet), which makes B2GP-PLYP-D3(BJ) less sure.", "In the reference determinant of B2GP-PLYP-D3(BJ), IrO2F⁺ at the neutral's structure is a mixture of spins (⟨S²⟩ is 1.06, against 0.75 for a pure doublet), which makes B2GP-PLYP-D3(BJ) less sure.", "In ωB97M-V, IrO2F at the anion's structure is a mixture of spins (⟨S²⟩ is 0.58, against 0.00 for a pure singlet), and no energy is corrected for that."]}, "run_times": ["search over shapes, conformers and spins, with the learned potential OrbMol-v2, 3 runs (3 to 4 atoms): 15 to 24 s each on 4 vCPUs (AMD EPYC).", "ωB97X-D3(BJ) relaxations of a neutral species, with its vibrations, and its single points in four functionals and with spin–orbit coupling, and its ions at that structure, its Hartree–Fock orbitals and its dipole in small fields, in PySCF, 5 runs (1 to 4 atoms): 14 to 751 s each on 4 vCPUs (AMD EPYC).", "CCSD(T) in a quadruple-zeta basis, in PySCF, 6 runs (4 atoms): 149 to 863 s each on 16 vCPUs (AMD EPYC, Intel Xeon).", "search over the ions' shapes, conformers and spins, with the learned potential OrbMol-v2, 3 runs (3 to 4 atoms): 20 to 37 s each on 4 vCPUs (AMD EPYC).", "ωB97X-D3(BJ) relaxations of a cation, with its vibrations, and its single points in four functionals and with spin–orbit coupling, in PySCF, 5 runs (1 to 4 atoms): 7 to 1,010 s each on 4 vCPUs (AMD EPYC, Intel Xeon).", "ωB97X-D3(BJ) relaxations of an anion, with its vibrations, and its single points in four functionals and with spin–orbit coupling, in PySCF, 5 runs (1 to 4 atoms): 10 to 1,244 s each on 4 vCPUs (AMD EPYC, Intel Xeon).", "CCSD(T) in a quadruple-zeta basis, in PySCF, 12 runs (3 atoms): 68 to 308 s each on 8 vCPUs (AMD EPYC, Intel Xeon).", "CCSD(T) in a quadruple-zeta basis, in PySCF, 6 runs (1 atoms): 5 to 10 s each on 4 vCPUs (AMD EPYC).", "a repeat of two charges' ωB97M-V single points, for the orbital between them, in PySCF, 3 runs (4 atoms): 29 to 49 s each on 4 vCPUs (AMD EPYC)."]}